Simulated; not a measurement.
{"formula": "W2MnB2", "space_group": "P4/mbm", "property": "altermagnetism and spin splitting", "method": {"name": "r²SCAN", "program": "dft", "known_error": "Its classing of a given order agreed with a second analysis for all 137 antiferromagnets in our tests, and r²SCAN overstated the largest splitting by 40% in the one metal that we set against photoemission (Yang et al., arXiv:2405.12575)."}, "notes": ["A mean splitting is over a k-mesh with points where symmetry allows no splitting, which in our tests made it typically 5% too low, and can hide most of a small one.", "The search can miss an order that alternates from cell to cell, which would be no altermagnet. In our tests on 166 altermagnets that such a search had put below all other sorts of order, a missed one cut that lead by over 25% in a quarter of them, and lay below the altermagnet in two.", "The remaining notes are on the crystal's structure and ground state.", "r²SCAN can give a metal moments that are too large, or that the real one lacks, and can choose the wrong order."], "caution": "The crystal's structure or ground state is in some doubt; see the notes after the results.", "values": {"is_altermagnet": true, "largest_spin_moment_within_a_sphere_μB": 2.43, "wave_type": "g", "mean_splitting_in_the_top_1_eV_of_filled_states_eV": 0.052, "mean_splitting_in_the_bottom_1_eV_of_empty_states_eV": 0.061, "largest_splitting_in_those_filled_states_eV": 0.371, "largest_spin_polarisation_of_a_current_percent": 0, "is_clearly_below_other_sorts_of_order": null, "best_other_order_less_best_altermagnet_meV_per_magnetic_atom": 5.0}, "structure": {"cell": {"a": 5.789, "c": 3.165}, "sites": [["W", "4g", 0.1776, 0.6776, 0], ["Mn", "2b", 0, 0, 0.5], ["B", "4h", 0.3869, 0.8869, 0.5]], "relaxed_in": "r²SCAN", "starting_structure": "a measured one from the Crystallography Open Database"}, "ground_state": {"method": "r²SCAN", "program": "dft", "energy_above_hull_meV_per_atom": 0, "magnetic_order": "antiferromagnetic"}, "notes_on_the_results": {"notes": ["In the calculated order, spins are parallel out to 3.17 Å, and opposed in all of the Mn–Mn pairs at 4.09 Å and in all at 5.17 Å. The real crystal's pattern can be another.", "It is an altermagnet, of g-wave type. No translation or inversion takes one spin's atoms to the other's, but a twofold rotation does. So the two spins' bands are split, with a sign that changes across four surfaces through Γ. Of the orders that were searched, the best that isn't an altermagnet lies 5 meV per Mn higher. Some planes of its magnetic atoms lie 4.1 Å apart, and with the spins reversed in every other period across those it would be no altermagnet. With no atom moved, that order lies 11 meV per Mn higher. The energy that is given for the best other order counts that one too.", "The splittings leave out spin–orbit coupling, and are between each band and the same band of the other spin at its k-point. The largest splitting found in the top 1 eV of the filled states is 0.37 eV, between −0.30 and +0.07 eV from the Fermi level, at a point near k = (0.38, 0.12, 0.29). Bands are paired in order of energy, which understates a splitting where they cross. By its symmetry, a current is unpolarised in every direction. Here k is in the reciprocal axes of the conventional cell.", "The remaining notes are on the crystal's structure and ground state.", "Learned potentials relaxed some other structures of this formula and put them higher, and DFT didn't calculate them, so one may still be lower."]}, "run_times": {"this_property": ["r²SCAN single point (10 atoms, 384 k-points, spin-polarised): 19 s on 4 vCPUs (AMD EPYC).", "r²SCAN single point (20 atoms, 192 k-points, spin-polarised): 23 s on 16 vCPUs (AMD EPYC).", "Together these used 7.4 vCPU-minutes."]}}